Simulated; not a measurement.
{"formula": "ScMgSb", "space_group": "P4/nmm", "property": "electric field gradients and quadrupole couplings", "method": {"name": "r²SCAN", "program": "dft", "known_error": "In our tests on 74 crystals, none a known magnet or with a U, 83 quadrupole couplings lay typically 10% from the measured ones, but small ones can be far off, and in four salts with nearly degenerate d orbitals Fe's Mössbauer splittings were mostly 1.6 to 3 times too large."}, "notes": ["The gradients are for atoms at rest. Vzz is the tensor's principal value of largest size. A coupling is the size of eQVzz/h, for the isotope's tabulated quadrupole moment Q (Stone, IAEA, INDC(NDS)-0833, 2021).", "Spin–orbit coupling is left out, which can move the gradients at and beside Sb. In our tests it moved some heavy elements' by next to nothing, and Bi's in Bi₂Se₃ by over half.", "The gradients are those of the magnetic state, whose order, uneven filling of the orbitals or slight distortion can give a site a gradient or an asymmetry that the structure's symmetry forbids. Where it makes a site's atoms differ, the largest is given. An NQR line leaves out the hyperfine field of that order, which would split it.", "The remaining notes are on the crystal's structure and ground state.", "r²SCAN can give a metal moments that are too large, or that the real one lacks, and can choose the wrong order."], "caution": "Some of these results are doubtful; see the notes after them.", "structure": {"origin_choice": 2, "cell": {"a": 4.463, "c": 7.215}, "sites": [["Sc", "2a", 0.75, 0.25, 0], ["Mg", "2c", 0.25, 0.25, 0.3257], ["Sb", "2c", 0.25, 0.25, 0.724]], "relaxed_in": "r²SCAN", "starting_structure": "a calculated one from the Alexandria database"}, "values": {"sites": {"Sc": {"Vzz_1e21_V_per_m2": 0.83, "asymmetry": 0.0, "isotope": "45Sc", "quadrupole_coupling_size_MHz": 4.39, "highest_NQR_line_MHz": 0.941}, "Mg": {"Vzz_1e21_V_per_m2": -1.76, "asymmetry": 0.0, "isotope": "25Mg", "quadrupole_coupling_size_MHz": 8.49, "highest_NQR_line_MHz": 2.55}, "Sb": {"Vzz_1e21_V_per_m2": -4.31, "asymmetry": 0.0, "Vzz_axis": "along c (towards a neighbouring Mg)", "isotope": "121Sb", "quadrupole_coupling_size_MHz": 56.6, "highest_NQR_line_MHz": 17.0}}}, "ground_state": {"method": "r²SCAN", "program": "dft", "energy_above_hull_meV_per_atom": 92, "magnetic_order": "ferromagnetic", "kind_of_order_is_decided_in_this_method": false}, "notes_on_the_results": {"notes": ["By Löwdin's projections, Sb's p orbital along the axis of Vzz holds 1.50 electrons, and the two across it 1.48 each on average. These counts move charge from anions to cations, so they compare only between sites with like neighbours, and to about 0.03 electron. In our tests an imbalance of under 0.2 electron followed the gradient poorly.", "At Sc and Mg, a coarser mesh of k-points may change the gradient by up to a quarter, or by 0.04 × 10²¹ V/m² where it is small.", "The remaining notes are on the crystal's structure and ground state.", "The magnetic order is undecided, since the lowest states are too close to rank with confidence."]}, "run_times": {"this_property": ["r²SCAN single point with electric field gradients, 2 runs (6 atoms, spin-polarised): 21 s (1,200 k-points) and 43 s (2,592 k-points) on 16 vCPUs (AMD EPYC).", "r²SCAN single point (6 atoms, 800 k-points, spin-polarised): 47 s on 4 vCPUs (Intel Xeon).", "Together these used 20 vCPU-minutes."]}}